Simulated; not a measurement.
{"formula": "AgCuHgSiSe4", "space_group": "I-4", "property": "point defect", "of": {"defect": "Ag vacancy"}, "method": {"name": "HSE06 supercell at one k-point, with the atoms held where r²SCAN left them after a search in PBEsol, and corrected for its size", "program": "VASP 6.6.1, with our DFT code for the band gap and the permittivities, and pydefect 0.10.1 for the correction", "known_error": "This sort of defect wasn't checked systematically, but donors' levels deeper than 0.1 eV were 0.3 eV from measured ones on average, and anion vacancies' 0.5 eV."}, "notes": ["A shallow level's depth isn't the hybrid's own, since the model takes its mass and permittivity from the study in r²SCAN.", "The remaining notes are on the crystal's structure and ground state.", "r²SCAN puts Cu's and Ag's filled d levels too high, so such a compound's gap is typically 0.6 to 1.1 eV too narrow, and can close."], "caution": "Some of these results are doubtful; see the notes after them.", "values": {"host_band_gap_eV": 0.85, "stable_charges": [0, -1], "transition_levels": [{"charges": "0/-1", "above_valence_band_eV": 0.04, "below_conduction_band_eV": 0.81, "kind": "shallow acceptor"}]}, "structure": {"cell": {"a": 5.864, "c": 11.209}, "sites": [["Ag", "2a", 0, 0, 0], ["Cu", "2b", 0, 0, 0.5], ["Hg", "2c", 0, 0.5, 0.25], ["Si", "2d", 0, 0.5, 0.75], ["Se", "8g", 0.2034, 0.2641, 0.6251]], "relaxed_in": "r²SCAN", "starting_structure": "a calculated one from the Open Quantum Materials Database"}, "ground_state": {"method": "r²SCAN", "program": "our DFT code", "energy_above_hull_meV_per_atom": 8, "magnetic_order": "none"}, "notes_on_the_results": {"notes": ["Charges from +1 to −1 were calculated, in a supercell of 48 atoms whose images lie 10.8 Å apart. There, at one mean-value k-point, away from Γ, VASP relaxed six defect structures with PBEsol, and then, with r²SCAN, the best at each charge that the defect held. A relaxation stops, often at its first step in the second functional, once it is predicted to gain under 4 meV more in the first or 8 meV in the second, and that gain is counted. One that runs out of steps may have up to 50 meV left. The size correction (after Kumagai and Oba) uses a static permittivity of 11.9 to 18.4 by axis, from our DFT code's perturbation theory with r²SCAN. That functional gives this crystal a direct gap of only 0.17 eV, so the permittivity is a rough one, from a coarse k-mesh that avoids the points of high symmetry.", "VASP then ran HSE06 on two of the defect's structures and on the perfect cell, with the atoms held. Those are the states that were stable in r²SCAN or might become so, and the hybrid hasn't tested any other charge. The valence-band top is the perfect cell's highest level, moved by r²SCAN's step from its k-point to the true top, and the gap of 0.8 eV is HSE06's by our DFT code. These values leave out spin–orbit coupling, which narrows the ground state's gap by 0.04 eV.", "As the Fermi level rises through the gap, the defect's charge goes from 0 to −1. (0/−1) is shallow: no deeper state of its hole was found, and a hydrogen-like model with a calculated band mass of 0.66 free-electron masses binds it by roughly 0.036 eV. No positive state was found to be stable in the gap.", "Counting from the valence-band top, the study from r²SCAN's energies, in the same gap, has (0/−1) shallow, about 0.036 eV from the valence-band top by a hydrogen-like model.", "At a charge of −1, its 4 nearest Se (at first 2.63 Å away) move about 0.2 Å inwards.", "In HSE06 some of the charge is in a band at a charge of 0, so that state is left out.", "These further numbers aren't settled. A state at a charge of 0 isn't counted, since some of the charge is in a band. If it is counted, then by HSE06's own states, at 0 and −1, (0/−1) lies 0.11 eV above the valence-band top. The energy of so spread a hole depends on the cell. At its one k-point, the perfect crystal's highest filled level lies 0.10 eV below the valence-band top, and the hole gains up to 0.11 eV by exchange with itself."]}, "run_times": {"this_property": ["Our DFT code, r²SCAN single point (8 atoms, 4×4×4 k-mesh): 10 s on 4 vCPUs (AMD EPYC).", "Our DFT code, HSE06 single point with band energies, 2 runs (8 atoms, 75 k-points): 58 s (bands at 2 k-points) and 87 s (bands at 3 k-points) on 16 vCPUs (AMD EPYC).", "Our DFT code, HSE06 single point (8 atoms, 75 k-points): 43 s on 16 vCPUs (AMD EPYC).", "Our DFT code, r²SCAN single point with band energies (8 atoms, 5×5×5 k-mesh, bands at 4 k-points): 13 s on 4 vCPUs (AMD EPYC).", "Our DFT code, r²SCAN DFPT permittivity and Born charges with their ground state (8 atoms, 4×4×4 k-mesh): 3.9 min on 16 vCPUs (AMD EPYC).", "Our DFT code, r²SCAN DFPT Γ-point phonons with their ground state (8 atoms, 4×4×4 k-mesh): 9.1 min on 16 vCPUs (AMD EPYC).", "pydefect, finite-size charge corrections, 6 runs: 2 to 3 s each on 4 vCPUs (AMD EPYC), summing to 13 s.", "Its runs, timed or not, include those on the perfect crystal, and the semilocal search for the defect's structures."]}}